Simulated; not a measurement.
{"formula": "TiGe", "space_group": "Cmcm", "property": "electric field gradients and quadrupole couplings", "method": {"name": "r²SCAN", "program": "dft", "known_error": "In our tests on 74 crystals, 83 quadrupole couplings of various elements lay typically 10% from the measured ones, and within 25% four times in five, though small ones can be far off."}, "notes": ["The gradients are for atoms at rest. Vzz is the tensor's principal value of largest size. A coupling is the size of eQVzz/h, for the isotope's tabulated quadrupole moment Q (Stone, IAEA, INDC(NDS)-0833, 2021)."], "caution": "Some of these results are doubtful; see the notes after them.", "structure": {"cell": {"a": 3.62, "b": 9.571, "c": 3.688}, "sites": [["Ti", "4c", 0, 0.1385, 0.25], ["Ge", "4c", 0, 0.406, 0.25]], "relaxed_in": "r²SCAN", "starting_structure": "a calculated one from the Open Quantum Materials Database"}, "values": {"sites": {"Ti": {"Vzz_1e21_V_per_m2": -1.17, "asymmetry": 0.42, "Vzz_axis": "along b (towards a neighbouring Ge)", "isotope": "49Ti", "quadrupole_coupling_size_MHz": 6.97, "highest_NQR_line_MHz": 1.47}, "Ge": {"Vzz_1e21_V_per_m2": -5.68, "asymmetry": 0.7, "isotope": "73Ge", "quadrupole_coupling_size_MHz": 26.9, "highest_NQR_line_MHz": 4.31}}}, "ground_state": {"method": "r²SCAN", "program": "dft", "energy_above_hull_meV_per_atom": 39, "magnetic_order": "none"}, "notes_on_the_results": {"notes": ["At Ge, a coarser mesh of k-points may change the gradient by up to a quarter, or by 0.04 × 10²¹ V/m² where it is small."]}, "run_times": {"this_property": ["r²SCAN single point with electric field gradients, 2 runs (4 atoms): 10 s (6,318 k-points) and 17 s (16,224 k-points) on 16 vCPUs (AMD EPYC)."]}}